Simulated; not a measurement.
{"formula": "PdTiF6", "space_group": "R-3", "property": "relaxed structure and formation energy", "method": {"name": "r²SCAN", "program": "dft", "known_error": "On oxides and halides in our tests, it missed measured formation enthalpies by 0.07 eV per atom and volumes by 1% on average. Its competing phases and elements may have used one too. Put on one zero, their energies agreed within 0.13 meV per atom in nine of ten, but about one magnetic run in fifty ended in another state."}, "notes": ["The hull is built from a list of measured and predicted phases of these elements, in the same method. Most of those were relaxed by a learned potential and then loosely by DFT, which in a few left the potential's cell as it was.", "In our tests the cohesive energies of 22 transition metals missed by 0.4 eV per atom on average, and a compound carries its elements' errors in proportion.", "The formation energy is relative to fcc Pd (ferromagnetic in r²SCAN, unlike the real metal; the moments lower that metal by about 10 meV per Pd atom), ω-Ti (lower in r²SCAN than its usual form) and F₂ molecules.", "Our list of phases has no other structure of this formula, so none was compared.", "Its gap is called direct or indirect in the zone of the magnetic cell, which is twice as large as the crystal's primitive cell and folds its bands.", "r²SCAN can choose the wrong magnetic order, or give one to a crystal that really has none."], "caution": "Some of these results are doubtful; see the notes after them.", "values": {"formation_energy_eV_per_atom": -2.827, "energy_above_hull_meV_per_atom": 0, "cohesive_energy_eV_per_atom": 4.58, "band_gap_eV": 2.32, "gap_is_direct": false, "least_direct_gap_eV": 2.38, "density_g_per_cm3": 4.12, "volume_Å3_per_atom": 13.52, "magnetic_order": "antiferromagnetic", "kind_of_order_is_decided_in_this_method": true, "net_moment_μB_per_formula_unit": 0.0, "dimensions_of_bonding": 3, "is_polar": false, "nearest_neighbours_Å": {"Ti–F": 1.87, "Pd–F": 2.16}, "neighbours": {"Pd": "6 F at 2.16 Å [PdF₆ octahedron]", "Ti": "6 F at 1.87 Å [TiF₆ octahedron]", "F": "1 Ti at 1.87 Å and 1 Pd at 2.16 Å (Ti–F–Pd 140°)"}, "shortest_distances_of_other_pairs_Å": {"Pd–Ti": 3.79}, "lowest_mixture_of_other_formulas": [{"formula": "TiF4", "space_group": "Pnma", "share_of_atoms": 0.625, "formation_energy_eV_per_atom": -3.623, "structure_is_from": "the Materials Project"}, {"formula": "PdF2", "space_group": "Pa-3", "share_of_atoms": 0.375, "formation_energy_eV_per_atom": -1.412, "structure_is_from": "the Materials Project"}], "energy_above_that_mixture_meV_per_atom": -34}, "structure": {"cell": {"a": 5.152, "c": 14.113}, "sites": [["Pd", "3a", 0, 0, 0], ["Ti", "3b", 0, 0, 0.5], ["F", "18f", 0.0276, 0.3801, 0.2435]], "relaxed_in": "r²SCAN", "before_relaxation": {"source": "a calculated one, made by putting other elements into a structure from the Materials Project or the Crystallography Open Database and relaxing it with the learned potential PET-OMat", "space_group": "R-3", "cell": {"a": 5.372, "c": 14.148}, "sites": [["Pd", "3a", 0, 0, 0], ["Ti", "3b", 0, 0, 0.5], ["F", "18f", 0.0266, 0.401, 0.2441]]}}, "notes_on_the_results": {"notes": ["DFT reaches this structure both by itself and after a learned potential has taken the relaxation's first steps. No distortion of lower symmetry was looked for, except any that an order of spins or orbitals brings, so the crystal may be unstable against one.", "Through its 6 F, Pd shares corners with 6 Ti. Through its 6 F, Ti shares corners with 6 Pd.", "The PdF₂ in the mixture lies 2 meV per atom below its usual form, which is in space group P4_2/mnm (COD 2310524).", "The relaxed crystal is itself among the listed phases, one built by analogy.", "Without a U, the gap in r²SCAN of a compound with moments on an open d shell can be several times too narrow."]}, "run_times": {"relaxation_and_ground_state": ["The learned potential PET-MAD, first guess at the structure, which DFT may not use (8 atoms): 17 s on 4 vCPUs (AMD EPYC).", "r²SCAN single point, 8 runs: from 4 s (8 atoms, 98 k-points, light settings) to 12 s (8 atoms, 7×7×7 k-mesh, spin-polarised) on 4 vCPUs (AMD EPYC), summing to 61 s.", "r²SCAN single point, 4 runs (spin-polarised): from 6 s (8 atoms, 8×8×8 k-mesh) to 20 s (16 atoms, 256 k-points) on 16 vCPUs (AMD EPYC), summing to 42 s.", "r²SCAN relaxation, 2 runs (8 atoms, spin-polarised, 7 steps): 13 s (4×4×4 k-mesh) and 15 s (98 k-points) on 4 vCPUs (AMD EPYC).", "r²SCAN single point with band energies, 2 runs (16 atoms, 256 k-points, spin-polarised): 26 s (bands at 45 k-points) and 34 s (bands at 132 k-points) on 16 vCPUs (AMD EPYC).", "Together these used 34 vCPU-minutes."]}}